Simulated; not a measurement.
{"formula": "Sr4Mn2O7", "space_group": "P2_1/c", "property": "relaxed structure and formation energy", "method": {"name": "r²SCAN+U (U = 1.7 eV on Mn)", "program": "dft", "known_error": "On oxides and halides with a U in our tests, it missed measured formation enthalpies by 0.03 eV per atom and volumes by 1% on average. Its competing phases and elements may have used any of our builds. Put on one zero, their energies agreed within 0.13 meV per atom in nine of ten, but about one magnetic run in fifty ended in another state."}, "notes": ["A learned potential took the relaxation's first steps, and DFT finished it. No distortion of lower symmetry was looked for, except any that an order of spins or orbitals brings, so the crystal may be unstable against one.", "The hull is built from a list of measured and predicted phases of these elements, in the same method. Most of those were relaxed by a learned potential and then loosely by DFT, which in a few left the potential's cell as it was.", "The energies of the metals with a U, and of O₂, F₂ and Cl₂, each have a shift that is fitted to measured formation enthalpies.", "A label such as Sr1 counts that element's sites, in the structure's order.", "The formation energy is relative to fcc Sr (ferromagnetic in r²SCAN, unlike the real metal; the moments lower that metal by about 8 meV per Sr atom), Mn's fitted energy and O₂'s fitted energy.", "Our list of phases has no other structure of this formula, so none was compared.", "In our tests on oxides, the gap in r²SCAN with a U missed measured ones by 0.5 eV on average, and was about as often too wide as too narrow.", "r²SCAN+U can choose the wrong magnetic order, or give one to a crystal that really has none."], "caution": "Some of these results are doubtful; see the notes after them.", "values": {"formation_energy_eV_per_atom": -2.769, "energy_above_hull_meV_per_atom": 0, "band_gap_eV": 2.55, "gap_is_direct": true, "least_direct_gap_eV": 2.55, "density_g_per_cm3": 5.16, "volume_Å3_per_atom": 14.16, "magnetic_order": "antiferromagnetic", "kind_of_order_is_decided_in_this_method": true, "net_moment_μB_per_formula_unit": 0.0, "dimensions_of_bonding": 3, "is_polar": false, "nearest_neighbours_Å": {"Mn–O": 1.86, "Sr–O": 2.48}, "neighbours": {"Sr1 and Sr2": "8 O at 2.48 to 2.80 Å", "Mn": "5 O at 1.86 to 2.04 Å [MnO₅ square pyramid]", "O1 and O2": "2 Mn at 1.86 to 2.04 Å (165 to 180° apart) and 4 Sr at 2.48 to 2.80 Å", "O3 and O4": "1 Mn at 1.96 Å and 5 Sr at 2.48 to 2.76 Å"}, "shortest_distances_of_other_pairs_Å": {"Sr–Mn": 3.21, "Sr–Sr": 3.65, "Mn–Mn": 3.76}, "lowest_mixture_of_other_formulas": [{"formula": "Sr3Mn2O6", "space_group": "R-3c", "share_of_atoms": 0.846, "formation_energy_eV_per_atom": -2.7, "structure_is_by_analogy": true}, {"formula": "SrO", "space_group": "Fm-3m", "share_of_atoms": 0.154, "formation_energy_eV_per_atom": -3.05, "structure_is_from": "the Materials Project"}], "energy_above_that_mixture_meV_per_atom": -16}, "structure": {"cell": {"a": 6.836, "b": 5.463, "c": 10.727, "beta": 113.2}, "sites": [["Sr", "4e", 0.2937, 0.2263, 0.205], ["Sr", "4e", 0.2945, 0.7357, 0.4433], ["Mn", "4e", 0.0008, 0.2538, 0.8775], ["O", "2a", 0, 0, 0], ["O", "4e", 0.0025, 0.5247, 0.7734], ["O", "4e", 0.3105, 0.7243, 0.1899], ["O", "4e", 0.3118, 0.2354, 0.465]], "relaxed_in": "r²SCAN+U (U = 1.7 eV on Mn)", "before_relaxation": {"source": "a guess, made by putting other elements into another crystal's structure, and relaxing or resizing it with learned potentials", "space_group": "P2_1/c", "cell": {"a": 6.823, "b": 5.488, "c": 10.761, "beta": 113.31}, "sites": [["Sr", "4e", 0.2914, 0.2341, 0.2033], ["Sr", "4e", 0.2919, 0.7397, 0.443], ["Mn", "4e", 0.0006, 0.2495, 0.8761], ["O", "2a", 0, 0, 0], ["O", "4e", 0.0021, 0.5164, 0.7698], ["O", "4e", 0.3097, 0.728, 0.1896], ["O", "4e", 0.311, 0.2373, 0.465]]}}, "notes_on_the_results": {"notes": ["Through its 8 O, each Sr shares faces with 4 Sr and 2 Mn, edges with 5 Sr and 2 Mn, and corners with 7 Sr and 1 Mn. Through its 5 O, Mn shares faces with 4 Sr, edges with 4 Sr, and corners with 2 Sr and 3 Mn (Mn–O–Mn 165 to 180°).", "The relaxed crystal is itself among the listed phases, one built by analogy with a form of Sr₄Cu₂O₇.", "Occupations of the d shells' natural orbitals, out of 1 for each spin, with U = 1.7 eV on Mn: Mn, majority 1.00, 0.99 × 2, 0.93, 0.49 and minority 0.26, 0.15, 0.11, 0.10, 0.09.", "The electrons with a U may settle in several states, and this is the lowest that a search found in this cell.", "The band gap is direct, at the zone-boundary point k = (0, 0, 0.5). The valence bands are as high at Γ, to within 0.01 eV. Here k is in the reciprocal axes of the conventional cell."]}, "run_times": {"relaxation_and_ground_state": ["The learned potential PET-OMat, first guess at the structure, which DFT may not use (26 atoms): 9 s on 4 vCPUs (Intel Xeon).", "r²SCAN+U single point, 4 runs (26 atoms, spin-polarised): from 28 s to 35 s (both of those: 24 k-points) on 4 vCPUs (AMD EPYC), summing to 2.1 min.", "r²SCAN+U single point, 19 runs (spin-polarised): from 10 s (26 atoms, 36 k-points, light settings) to 60 s (26 atoms, 120 k-points) on 16 vCPUs (AMD EPYC), summing to 6.8 min.", "r²SCAN+U search for the lowest filling of the orbitals, 2 runs (26 atoms, 8 k-points, spin-polarised, light settings): 25 to 38 s each on 4 vCPUs (AMD EPYC).", "r²SCAN+U relaxation, 3 runs (26 atoms, spin-polarised, 5 steps): from 17 s (24 k-points) to 32 s (36 k-points) on 16 vCPUs (AMD EPYC), summing to 81 s.", "r²SCAN+U single point with band energies, 2 runs (26 atoms, 120 k-points, spin-polarised): 50 s (bands at 21 k-points) and 1.8 min (bands at 85 k-points) on 16 vCPUs (AMD EPYC).", "Together these used 3.1 vCPU-hours."]}}